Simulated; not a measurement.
{"formula": "Li2MoO4", "space_group": "R-3", "property": "surface energy and band edges", "of": {"face": "(1 1 -2 0)", "termination": "O, with 2 O at 0.35 Å beneath it as cut"}, "method": {"name": "r²SCAN on a slab, with HSE06 for the band edges that are marked so", "program": "dft", "known_error": "In our tests on ten faces, ionisation energies were on average 0.4 eV off in HSE06 and 0.8 in r²SCAN, and up to 1.1 and 1.7 too low (MgO), and seven faces' affinities 0.3 and 0.4 eV off on average, and up to 0.9 and 1.2; the surface energy is untested."}, "notes": ["The band edges are the crystal's own, and leave out the face's states in the gap.", "The cut isn't flat, but goes round some atoms.", "The cut breaks 10.2 Li–O (1.93 to 1.98 Å) bonds per nm², for the two new faces together.", "The slab is bare and stoichiometric. A learned potential (PET-OMat) chose its cut and starting positions, from which r²SCAN relaxed it, with its middle held. A reconstruction may have been missed.", "The remaining notes are on the crystal's structure and ground state.", "In a wide-gap oxide of Ti, V, Nb, Ta, Mo or W, the gap in r²SCAN is typically 0 to 15% below the measured edge of absorption, by our tests."], "structure": {"cell": {"a": 14.309, "c": 9.535}, "sites": [["Li", "18f", 0.0191, 0.2116, 0.4138], ["Li", "18f", 0.0231, 0.2139, 0.0849], ["Mo", "18f", 0.0194, 0.215, 0.7493], ["O", "18f", 0.0014, 0.3282, 0.7482], ["O", "18f", 0.0876, 0.2138, 0.5952], ["O", "18f", 0.0896, 0.2152, 0.9028], ["O", "18f", 0.0985, 0.2086, 0.2498]], "relaxed_in": "r²SCAN", "starting_structure": "a measured one from the Crystallography Open Database", "slab": {"atoms": 126, "thickness_A": 21.5, "surface_cell": {"a": 8.85, "b": 9.54, "gamma": 69.0}}}, "values": {"surface_energy_J_per_m2": 0.47, "ionisation_energy_eV": 8.64, "electron_affinity_eV": 3.81, "ionisation_energy_hse06_eV": 9.43, "electron_affinity_hse06_eV": 3.48, "gap_at_face_eV": 4.26, "filled_surface_states_above_valence_top_eV": 0.57, "tensile_surface_stress_averaged_over_directions_N_per_m": -0.6, "outer_atoms_move_out_from_slab_middle_A": {"O": -0.13}}, "ground_state": {"method": "r²SCAN", "program": "dft", "energy_above_hull_meV_per_atom": 0, "magnetic_order": "none"}, "run_times": {"this_property": ["The learned potential PET-OMat, first guess at the structure, which DFT may not use (42 atoms): 9 s on 4 vCPUs (AMD EPYC).", "The learned potential PET-OMat, screening and relaxations of candidate slabs, 4 runs: from 3.7 min (at most 128 atoms, 1 face) to 16 min (at most 200 atoms, 6 faces) on 16 vCPUs, summing to 38 min.", "r²SCAN relaxation in a fixed cell, 6 runs (4 k-points, cell with vacuum): from 22 s (84 atoms, 7 steps) to 2.7 min (210 atoms, 5 steps) on 16 vCPUs, summing to 7.8 min.", "r²SCAN single point, 13 runs: from 15 s (42 atoms, 36 k-points) to 2.5 min (210 atoms, 6 k-points, cell with vacuum) on 16 vCPUs, summing to 11 min.", "r²SCAN single point with band energies, 4 runs: from 4 s (42 atoms, 3×3×3 k-mesh, bands at 1 k-point) to 3.1 min (126 atoms, 9 k-points, bands at 20 k-points, cell with vacuum) on 16 vCPUs, summing to 7.8 min.", "HSE06 single point with band energies (42 atoms, 3×3×3 k-mesh, bands at 2 k-points): 1.9 min on 16 vCPUs (Intel Xeon).", "HSE06 single point, 3 runs (cell with vacuum): from 2.0 min (84 atoms, 4 k-points) to 3.0 min (126 atoms, 2 k-points) on 16 vCPUs (Intel Xeon), summing to 7.1 min.", "Together these used 20 vCPU-hours.", "These runs were for 3 cuts of its faces together."]}}